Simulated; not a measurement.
{"formula": "FeAuO3", "space_group": "C2/m", "property": "Bader charges", "method": {"name": "r²SCAN+U (U = 2.5 eV on Fe), with Bader's analysis of the density", "program": "our DFT code", "known_error": "In our tests on over 100 crystals, our DFT code's and VASP's mean charges of an element differed by 0.01 e in the median, and by about 0.3 e at most, in perchlorates, where our DFT code's match a calculation with all the electrons."}, "notes": ["Sites are numbered by element in the order of the structure's list, and are given only where an element's atoms differ by 0.05 e or more.", "A Bader charge is not an oxidation state: in a salt it's usually smaller, and in an alloy it also counts how the atoms share the space.", "Our own script averages the atoms' charges, and gives any maximum of the density on a bond between two like atoms of a non-metal or metalloid to those atoms.", "The values leave out spin–orbit coupling.", "The remaining notes are on the crystal's structure and ground state.", "In our tests on oxides, the gap in r²SCAN with a U missed measured ones by 0.5 eV on average, and was about as often too wide as too narrow.", "r²SCAN+U can choose the wrong magnetic order, or give one to a crystal that really has none."], "values": {"mean_charges_e": {"Fe": 1.89, "Au": 1.21, "O": -1.03}, "charges_of_unlike_sites_e": {"O1": -0.97, "O2": -1.07}, "mean_basin_volumes_Å3": {"Fe": 8.8, "Au": 16.0, "O": 12.5}}, "structure": {"cell": {"a": 10.151, "b": 8.371, "c": 3.003, "beta": 102.91}, "sites": [["Fe", "4i", 0.1778, 0, 0.7024], ["Au", "4g", 0, 0.3161, 0], ["O", "4i", 0.3704, 0, 0.8239], ["O", "8j", 0.1381, 0.1477, 0.1699]], "relaxed_in": "r²SCAN+U (U = 2.5 eV on Fe)", "starting_structure": "a calculated one from the Alexandria database"}, "ground_state": {"method": "r²SCAN+U", "program": "our DFT code", "energy_above_hull_meV_per_atom": 118, "magnetic_order": "antiferromagnetic"}, "run_times": {"this_property": ["Our DFT code, r²SCAN+U single point with Bader charges (20 atoms, 144 k-points, spin-polarised): 49 s on 16 vCPUs (AMD EPYC)."]}}